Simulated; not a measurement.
{"material": "amorphous SiO₂/largely crystalline HfO₂ with an oxide layer of 50% Cs and 50% Nb", "family": "dipole layers between amorphous silica and largely crystalline hafnia", "design": {"dopant": "Cs", "codopant": "Nb", "share": 50}, "added_cations_1e14_per_cm2": {"Cs": 3.63, "Nb": 3.63}, "method": "Learned potentials made this structure. NEP89 quenched the two films, and PET-MAD relaxed them, and then, with every mass set to 25 u, melted the middle of the stack at 5000 K, held it at 3200 K for 4.5 ps, cooled it to 1400 K in 9 ps and then to 100 K, and relaxed it. r²SCAN at 500 eV (PAW, Γ point, dipole correction) then relaxed it for up to 12 steps, towards 0.12 eV/Å. Atoms tagged 0 stayed where the potentials put them, and those tagged 2 moved as one body. The undoped stacks' and crystalline oxides' values were calculated beforehand in the DFT code, with the same PAW files. A threshold shift is the vacuum step of a blank, which is the same stack with a layer of HfO₂, less this stack's.", "check_against_measurements": "This method missed its check: for six elements, differences between mean shifts were 0.32 V off, where 0.25 was allowed and predicting no change gives 0.44. That supports a large change's direction, and not its size. The other quantities are unchecked. No measured shift was compared for Cs. No measured shift was compared for Nb.", "limits": "There is no silicon channel, gate metal or fixed charge, and the layer was put at the interface by hand. The potentials have no explicit long-range electrostatics. PET-MAD's energies favour large dipoles more than r²SCAN's do, so it probably exaggerates differences between layers. The slab's free faces can set its gap. The melt's height is fixed by an assumed volume for each oxide, which the added thickness mostly repeats.", "note": "This is one small glass. Its step scatters from glass to glass by 0.6 to 1.2 V, depending on the layer, so only the mean of many is a prediction. A state's shares are as the DFT code divides it among the atoms, and another division would give other shares.", "zero_of_the_shifts": "The blank only adds HfO₂ to HfO₂, which should shift nothing, yet its vacuum step lies 0.26 ± 0.05 V from that of the stack with no layer, for an unknown cause. So the zero of these shifts is unsure by about that much, and those from the blank were mostly more negative than the measured ones.", "threshold_shift_of_all_cells_V": {"mean": -1.12, "standard_error": 0.103, "cells": 126, "mean_from_the_stack_with_no_layer": -0.86}, "r2SCAN": {"vacuum_step_hafnia_less_silica_eV": -2.071, "slab_gap_eV": 2.421, "highest_filled_state_shares": {"O": 0.94, "Si": 0.05, "Hf": 0.0, "Cs": 0.01, "Nb": 0.0}, "lowest_empty_state_shares": {"O": 0.32, "Si": 0.0, "Hf": 0.06, "Cs": 0.0, "Nb": 0.62}, "threshold_shift_V": 1.275, "largest_force_left_eV_per_angstrom": 0.109, "dopants": {"Cs": {"effective_coordination_number": 4.93, "oxygen_bond_angstrom": 3.161, "share_of_its_oxygens_on_Si": 0.47, "share_of_its_oxygens_on_Hf": 0.29}, "Nb": {"effective_coordination_number": 4.23, "oxygen_bond_angstrom": 1.908, "share_of_its_oxygens_on_Si": 0.0, "share_of_its_oxygens_on_Hf": 0.6}}, "Si_O_Si_bridges": 47, "oxygens_on_one_Si": 2, "O_O_bonds": 0}, "structure_from_the_learned_potentials": {"cell_angstrom": [10.5, 10.5, 30.0], "elements": "O Si O O Si O O O Si O O O Si Si O O Si O O Si Si Si O O O O O O O Si Si O O Si O Si Si O Si O O O O O O O Si O O Si O Si O Si O Si O O O Si O O O Si O O Si Si O O O O O O Hf O O Hf O Hf O Hf O O Hf O O O O O O Hf O O Hf Hf O O Hf O Hf O O O O O O Hf Hf Hf O Hf O Hf Hf O Hf O O O O Hf O O O Hf Hf O O Hf O O O Hf O O Hf O O O Hf O O O Cs O O O Cs O O Cs O Nb O O Nb O O O Nb Nb Cs O", "tags": "11101001111001111000000001101101110011010000100011111010011010010000101122212222121121212211212111112211211111222112112211221221122212111222122111111111111111111111", "positions_angstrom": [[0.362, 8.542, 12.261], [9.667, 9.581, 11.892], [5.971, 6.166, 9.037], [5.727, 4.44, 7.243], [5.039, 8.858, 11.157], [9.86, 3.636, 5.843], [4.069, 10.345, 7.582], [7.766, 7.712, 10.476], [0.717, 1.643, 11.802], [6.85, 3.87, 9.618], [5.838, 8.006, 12.254], [3.89, 1.062, 5.24], [5.192, 7.603, 6.028], [6.103, 1.125, 10.652], [0.93, 4.688, 9.89], [3.212, 5.796, 9.117], [1.592, 6.027, 9.193], [2.062, 2.992, 5.592], [9.553, 6.292, 6.001], [6.739, 4.906, 8.401], [4.602, 10.347, 6.037], [10.162, 10.208, 6.469], [0.714, 2.523, 7.78], [4.682, 3.587, 5.155], [3.867, 2.398, 7.498], [8.311, 9.106, 12.645], [2.24, 1.263, 12.205], [0.279, 1.008, 5.672], [8.91, 2.317, 8.985], [8.493, 8.634, 9.348], [3.622, 2.554, 5.878], [1.214, 7.277, 10.139], [4.866, 1.658, 11.592], [7.476, 7.71, 12.14], [6.201, 0.14, 6.204], [4.479, 6.776, 8.871], [1.207, 7.202, 11.789], [0.574, 1.51, 10.204], [4.22, 1.172, 8.524], [3.201, 0.963, 9.758], [7.399, 4.626, 5.267], [4.439, 8.884, 5.33], [8.222, 4.952, 7.714], [5.248, 6.187, 5.233], [5.699, 1.452, 9.107], [1.017, 6.368, 7.709], [5.783, 4.693, 5.651], [9.318, 7.638, 8.337], [0.255, 5.853, 12.132], [0.075, 4.504, 11.279], [3.789, 9.744, 11.734], [3.506, 0.79, 11.35], [10.175, 0.562, 12.434], [8.778, 4.847, 6.168], [6.13, 10.019, 10.73], [7.301, 9.563, 6.707], [8.658, 9.953, 5.928], [0.583, 3.219, 12.182], [2.627, 7.1, 12.411], [10.303, 7.266, 7.093], [7.465, 1.865, 11.096], [10.142, 0.188, 8.023], [4.367, 7.405, 7.398], [8.11, 3.052, 10.174], [7.586, 9.566, 8.31], [0.325, 8.695, 6.439], [10.347, 1.604, 8.791], [0.586, 2.57, 6.164], [9.04, 4.085, 10.98], [6.732, 8.081, 6.304], [9.406, 9.632, 10.283], [4.467, 8.01, 9.92], [8.718, 9.425, 22.83], [5.218, 6.702, 23.03], [1.719, 8.176, 24.415], [10.472, 5.28, 21.147], [3.46, 1.781, 24.839], [10.465, 0.34, 23.309], [5.211, 4.173, 22.833], [10.465, 5.589, 23.316], [7.845, 6.469, 12.998], [5.22, 8.176, 24.42], [3.36, 5.347, 21.133], [0.159, 6.802, 17.369], [6.966, 0.338, 23.316], [3.493, 0.103, 21.226], [6.964, 1.778, 24.844], [6.973, 5.335, 21.166], [10.468, 9.472, 24.782], [1.716, 6.702, 23.027], [2.013, 6.539, 15.142], [8.627, 3.907, 20.802], [1.715, 1.452, 23.023], [7.028, 2.781, 20.691], [8.712, 2.925, 24.42], [4.218, 9.26, 17.652], [1.804, 10.492, 19.276], [8.565, 7.732, 19.037], [6.972, 6.462, 19.341], [3.413, 8.085, 20.594], [1.713, 2.924, 24.416], [6.971, 9.472, 24.792], [4.425, 1.335, 14.309], [1.683, 5.588, 19.211], [3.468, 7.032, 24.839], [4.898, 10.385, 19.132], [3.485, 2.781, 21.021], [3.442, 1.379, 19.531], [0.086, 1.153, 19.315], [1.733, 9.236, 20.822], [10.465, 1.777, 24.84], [3.466, 5.589, 23.314], [8.717, 6.702, 23.028], [5.346, 9.228, 20.758], [1.724, 4.037, 20.648], [8.715, 1.455, 23.027], [10.215, 6.479, 19.307], [0.15, 8.052, 20.485], [3.47, 9.474, 24.791], [10.469, 7.03, 24.844], [10.281, 2.793, 20.459], [8.639, 9.279, 20.592], [5.223, 9.423, 22.834], [5.216, 1.451, 23.03], [6.887, 7.943, 20.809], [8.719, 8.176, 24.417], [6.965, 5.588, 23.318], [3.689, 5.415, 17.409], [0.191, 1.469, 17.342], [3.465, 0.338, 23.313], [6.956, 4.22, 24.794], [1.722, 9.423, 22.83], [2.791, 7.785, 17.762], [5.212, 2.926, 24.419], [6.96, 10.424, 21.184], [10.492, 0.027, 21.204], [5.314, 3.746, 20.806], [8.707, 4.175, 22.836], [6.97, 7.028, 24.845], [1.713, 4.173, 22.833], [3.586, 6.487, 19.341], [10.458, 4.22, 24.79], [3.461, 4.223, 24.791], [1.897, 2.647, 19.05], [2.474, 9.306, 14.294], [6.114, 2.78, 16.351], [4.918, 2.771, 18.879], [5.296, 7.791, 18.768], [8.807, 9.504, 16.131], [1.449, 1.923, 14.944], [6.553, 5.351, 17.367], [8.748, 4.813, 14.942], [3.658, 3.048, 16.433], [1.813, 6.056, 16.786], [8.964, 0.031, 19.11], [3.252, 0.692, 17.214], [5.165, 4.126, 17.478], [5.205, 5.204, 19.395], [5.375, 9.992, 16.262], [8.652, 5.142, 19.187], [4.797, 1.404, 15.983], [1.689, 2.409, 16.587], [3.594, 4.54, 13.158], [1.144, 4.244, 16.594]]}, "structure_after_r2SCAN": {"cell_angstrom": [10.5, 10.5, 30.0], "elements": "O Si O O Si O O O Si O O O Si Si O O Si O O Si Si Si O O O O O O O Si Si O O Si O Si Si O Si O O O O O O O Si O O Si O Si O Si O Si O O O Si O O O Si O O Si Si O O O O O O Hf O O Hf O Hf O Hf O O Hf O O O O O O Hf O O Hf Hf O O Hf O Hf O O O O O O Hf Hf Hf O Hf O Hf Hf O Hf O O O O Hf O O O Hf Hf O O Hf O O O Hf O O Hf O O O Hf O O O Cs O O O Cs O O Cs O Nb O O Nb O O O Nb Nb Cs O", "tags": "11101001111001111000000001101101110011010000100011111010011010010000101122212222121121212211212111112211211111222112112211221221122212111222122111111111111111111111", "positions_angstrom": [[0.369, 8.498, 12.284], [9.674, 9.531, 11.9], [5.97, 6.164, 9.037], [5.727, 4.44, 7.243], [5.044, 8.84, 11.167], [9.86, 3.636, 5.843], [4.069, 10.345, 7.582], [7.746, 7.703, 10.454], [0.716, 1.599, 11.794], [6.851, 3.871, 9.62], [5.842, 7.978, 12.257], [3.89, 1.062, 5.24], [5.192, 7.603, 6.028], [6.088, 1.116, 10.679], [0.94, 4.664, 9.877], [3.217, 5.785, 9.102], [1.6, 6.013, 9.189], [2.062, 2.992, 5.592], [9.553, 6.292, 6.001], [6.739, 4.906, 8.401], [4.602, 10.347, 6.037], [10.162, 10.208, 6.469], [0.714, 2.523, 7.78], [4.682, 3.587, 5.155], [3.867, 2.398, 7.498], [8.313, 9.051, 12.633], [2.232, 1.218, 12.228], [0.279, 1.008, 5.672], [8.9, 2.293, 8.991], [8.491, 8.63, 9.341], [3.622, 2.554, 5.878], [1.257, 7.231, 10.188], [4.853, 1.615, 11.647], [7.476, 7.671, 12.116], [6.201, 0.14, 6.204], [4.479, 6.776, 8.871], [1.211, 7.15, 11.835], [0.584, 1.498, 10.198], [4.22, 1.172, 8.524], [3.209, 0.947, 9.771], [7.399, 4.626, 5.267], [4.439, 8.884, 5.33], [8.222, 4.952, 7.714], [5.248, 6.187, 5.233], [5.687, 1.454, 9.136], [1.017, 6.368, 7.709], [5.783, 4.693, 5.651], [9.318, 7.638, 8.337], [0.253, 5.796, 12.136], [0.093, 4.459, 11.259], [3.782, 9.706, 11.756], [3.496, 0.75, 11.361], [10.169, 0.525, 12.424], [8.778, 4.847, 6.168], [6.123, 10.008, 10.741], [7.301, 9.563, 6.707], [8.658, 9.953, 5.928], [0.584, 3.177, 12.186], [2.588, 7.017, 12.547], [10.303, 7.266, 7.093], [7.445, 1.871, 11.114], [10.142, 0.188, 8.023], [4.367, 7.405, 7.398], [8.098, 3.036, 10.172], [7.586, 9.566, 8.31], [0.325, 8.695, 6.439], [10.347, 1.604, 8.791], [0.586, 2.57, 6.164], [9.056, 4.049, 10.972], [6.732, 8.081, 6.304], [9.422, 9.596, 10.291], [4.458, 7.996, 9.936], [8.6, 9.215, 23.291], [5.1, 6.492, 23.49], [1.601, 7.967, 24.876], [10.354, 5.087, 21.607], [3.342, 1.571, 25.3], [10.347, 0.13, 23.77], [5.094, 3.963, 23.294], [10.347, 5.379, 23.777], [7.845, 6.404, 12.934], [5.102, 7.966, 24.881], [3.267, 5.147, 21.585], [0.06, 6.56, 17.805], [6.848, 0.128, 23.777], [3.371, -0.091, 21.694], [6.846, 1.568, 25.305], [6.852, 5.154, 21.63], [10.35, 9.262, 25.243], [1.598, 6.492, 23.488], [1.945, 6.429, 15.559], [8.503, 3.725, 21.254], [1.597, 1.243, 23.484], [6.901, 2.609, 21.155], [8.594, 2.715, 24.881], [4.061, 9.103, 18.102], [1.702, 10.313, 19.721], [8.464, 7.558, 19.489], [6.861, 6.288, 19.786], [3.285, 7.896, 21.039], [1.595, 2.714, 24.878], [6.854, 9.262, 25.254], [4.602, 1.218, 14.736], [1.573, 5.389, 19.667], [3.35, 6.822, 25.3], [4.757, 10.205, 19.592], [3.367, 2.586, 21.52], [3.334, 1.213, 20.016], [-0.009, 0.98, 19.738], [1.622, 9.057, 21.274], [10.347, 1.568, 25.301], [3.348, 5.379, 23.775], [8.599, 6.493, 23.489], [5.226, 9.036, 21.204], [1.61, 3.853, 21.106], [8.597, 1.245, 23.488], [10.11, 6.285, 19.743], [0.056, 7.862, 20.914], [3.352, 9.265, 25.252], [10.352, 6.82, 25.304], [10.145, 2.604, 20.891], [8.532, 9.102, 21.032], [5.106, 9.213, 23.295], [5.098, 1.241, 23.491], [6.771, 7.759, 21.252], [8.601, 7.966, 24.878], [6.847, 5.378, 23.778], [3.582, 5.235, 17.863], [0.15, 1.302, 17.77], [3.347, 0.129, 23.774], [6.838, 4.011, 25.255], [1.604, 9.214, 23.291], [2.666, 7.598, 18.215], [5.094, 2.716, 24.88], [6.844, 10.23, 21.636], [10.383, -0.158, 21.653], [5.186, 3.579, 21.264], [8.589, 3.965, 23.297], [6.852, 6.818, 25.306], [1.595, 3.963, 23.294], [3.475, 6.3, 19.778], [10.34, 4.011, 25.251], [3.343, 4.014, 25.252], [1.788, 2.468, 19.532], [2.575, 9.188, 14.403], [6.113, 2.539, 16.955], [4.776, 2.608, 19.367], [5.164, 7.628, 19.227], [8.648, 9.267, 16.721], [1.487, 1.652, 15.355], [6.418, 5.219, 17.804], [9.058, 4.725, 14.656], [3.66, 2.89, 16.831], [1.737, 5.877, 17.19], [8.87, -0.154, 19.548], [3.158, 0.555, 17.641], [5.088, 3.947, 17.938], [5.107, 5.026, 19.838], [5.255, 9.785, 16.727], [8.532, 4.97, 19.647], [4.8, 1.235, 16.441], [1.671, 2.178, 16.989], [3.642, 4.55, 13.411], [1.169, 4.038, 16.936]]}, "run_times": ["melt and quench of 2 cells with the learned potential PET-MAD, 64 runs (164 atoms): 2,175 to 7,073 s each on 4 vCPUs (AMD EPYC, Intel Xeon).", "r²SCAN relaxation, 127 runs (164 atoms): 113 to 1,420 s each on 16 vCPUs (AMD EPYC, Intel Xeon).", "HSE06 single point, 4 runs (164 atoms): 481 to 994 s each on 16 vCPUs (AMD EPYC, Intel Xeon)."]}